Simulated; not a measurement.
{"formula": "Ag2InGaTe2Se2", "space_group": "C2", "property": "quasiparticle band gap", "method": {"name": "G₀W₀ from r²SCAN with the DFT code's correction for the incomplete basis, without phonons or spin–orbit coupling, but for the values that name the coupling", "program": "The DFT code, with the basis correction from", "known_error": "In our tests on 29 compounds of Ag, G₀W₀ from r²SCAN with the basis correction and the self-energy's diagonal alone missed 16 measured band gaps by 0.2 eV on average (by 7% in the median) and by 0.4 at worst, and was too wide in 4 and too narrow in 12. It lay from 0.27 eV below to 0.70 eV above the 13 measured optical gaps, which excitons can lower, and differed from them by 9% in the median. Spin–orbit coupling was included in those tests."}, "notes": ["For the gap with spin–orbit coupling, each band edge is moved as the coupling moves it in r²SCAN."], "structure": {"cell": {"a": 8.83, "b": 11.851, "c": 6.151, "beta": 134.28}, "sites": [["Ag", "2a", 0, 0, 0], ["Ag", "2b", 0, 0.7795, 0.5], ["In", "2a", 0, 0.5123, 0], ["Ga", "2b", 0, 0.2735, 0.5], ["Te", "4c", 0.2356, 0.1477, 0.4864], ["Se", "4c", 0.225, 0.3864, 0.9617]], "relaxed_in": "r²SCAN+rVV10", "starting_structure": "a calculated one from the Materials Project"}, "values": {"band_gap_eV": 1.31, "gap_type": "direct", "valence_top_at": "Γ", "conduction_bottom_at": "Γ", "least_direct_gap_eV": 1.31, "numerical_error_eV": 0.26, "quasiparticle_weight_at_valence_top": 0.74, "quasiparticle_weight_at_conduction_bottom": 0.77, "gap_between_the_same_states_in_r²SCAN_eV": 0.68, "gap_between_the_same_states_with_bare_exchange_eV": 6.4, "band_gap_with_spin_orbit_eV": 1.18, "least_direct_gap_with_spin_orbit_eV": 1.18}, "ground_state": {"method": "r²SCAN+rVV10", "program": "dft", "energy_above_hull_meV_per_atom": 24, "band_gap_eV": 0.65, "band_gap_with_spin_orbit_eV": 0.51, "magnetic_order": "none"}, "notes_on_the_results": {"notes": ["G₀W₀ starts from r²SCAN without rVV10, whose gap on this structure is 0.68 eV.", "On 64 k-points, with the screening and the empty bands cut off at 100 eV, G₀W₀'s gap is an unconverged 1.05 eV between the final edge states. Extrapolating the mesh, from 32 and 64 points, changes that by +0.07 eV. The DFT code's own correction for the incomplete basis, taken from two further runs on that finer mesh, one without it and one with it and with the program's own choice of bands and screening cutoff, changes it by +0.19 eV. The numerical error is about ±0.26 eV, mostly from the basis. The basis's share of that error isn't measured for this crystal, but is taken as 40% of the correction, and at least 0.25 eV.", "The compact d levels of Ag converge very slowly with the basis in GW, so where they form a band edge, the gap rests on the DFT code's correction for that basis, and may be off by a few tenths of an eV.", "As is usual, this G₀W₀ takes only the self-energy's diagonal, and linearises the quasiparticle equation. The weights Z are from the runs without the basis correction.", "The DFT code gives the quasiparticle levels and their correction for the basis, and our own scripts extrapolate them in k-points and interpolate them onto a denser mesh of k-points."]}, "run_times": {"this_property": ["G₀W₀@r²SCAN quasiparticle energies with their ground state (8 atoms, 32 k-points, 587 bands, 100 eV screening cutoff): 23 s on 16 vCPUs (AMD EPYC).", "G₀W₀@r²SCAN quasiparticle energies with their ground state (8 atoms, 4×4×4 k-mesh, 587 bands, 100 eV screening cutoff): 72 s on 60 vCPUs (AMD EPYC).", "r²SCAN+rVV10 single point with band energies, 2 runs (8 atoms, 96 k-points): 27 s (bands at 22 k-points) and 36 s (bands at 1 k-point) on 4 vCPUs (Intel Xeon).", "G₀W₀@r²SCAN quasiparticle energies without the basis correction, with their ground state (8 atoms, 4×4×4 k-mesh, 587 bands, 100 eV screening cutoff): 15 min on 4 vCPUs (Intel Xeon).", "G₀W₀@r²SCAN quasiparticle energies with the basis correction, with their ground state (8 atoms, 4×4×4 k-mesh, 364 bands, 100 eV screening cutoff): 5.5 min on 4 vCPUs (Intel Xeon).", "r²SCAN single point, 2 runs (8 atoms): 18 s (45 k-points) and 33 s (180 k-points) on 4 vCPUs (Intel Xeon).", "r²SCAN single point with band energies (8 atoms, 96 k-points, bands at 171 k-points): 15 s on 16 vCPUs (AMD EPYC).", "r²SCAN single point with band energies, 2 runs (8 atoms, 96 k-points): 10 s (bands at 1 k-point) and 40 s (bands at 5 k-points) on 4 vCPUs.", "r²SCAN+SOC single point with band energies (8 atoms, 72 k-points, with a search for the band edges over many further k-points): 20 s on 16 vCPUs (AMD EPYC).", "Together these used 3.0 vCPU-hours."]}}